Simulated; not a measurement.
{"formula": "Li2ScNpF8", "space_group": "C2", "property": "relaxed structure and formation energy", "method": {"name": "r²SCAN", "program": "dft", "known_error": "On compounds of Pa to Cm in our tests, with or without rVV10, it missed over 50 measured formation enthalpies by 0.07 to 0.08 eV per atom and 147 volumes by 2.2% on average."}, "notes": ["A learned potential took the relaxation's first steps, and DFT finished it. No distortion of lower symmetry was looked for, except any that an order of spins or orbitals brings, so the crystal may be unstable against one.", "The values with spin–orbit coupling rest on a further run, with no atom moved and the spins started along c. All the others leave it out. With Pa to Cm we haven't tested the coupling's effect on the formation energy against measurement, and it can differ much between functionals and between programs.", "The hull is built from a list of measured and predicted phases of these elements, in the same method. Most of those were relaxed by a learned potential and then loosely by DFT, which in a few left the potential's cell as it was.", "In our tests the cohesive energies of 22 transition metals missed by 0.4 eV per atom on average, and a compound carries its elements' errors in proportion.", "In our tests the cohesive energies of Th to Cm missed by up to 1 eV per atom.", "A label such as Li1 counts that element's sites, in the structure's order.", "The formation energy is relative to bcc Li, hcp Sc (ferromagnetic in r²SCAN, unlike the real metal; the moments lower that metal by about 40 meV per Sc atom), α-Np and F₂ molecules.", "Our list of phases has no other structure of this formula, so none was compared.", "A partly filled 5f shell has several states in r²SCAN, and a calculation can end in one that is up to 0.1 eV per atom above the lowest, with another gap and another ranking of the magnetic orders.", "The moments on neptunium are the spins alone, without the orbital moment, which opposes the spin and is usually as large or larger. The real moments on neptunium, and their order, may be quite different, or they may vanish.", "Neptunium has no stable isotope, so this crystal is radioactive.", "With spin–orbit coupling a gap in r²SCAN is usually too narrow, so it needn't be nearer the real one than the gap without.", "r²SCAN can choose the wrong magnetic order, or give one to a crystal that really has none."], "caution": "Some of these results are doubtful; see the notes after them.", "values": {"formation_energy_eV_per_atom": -3.847, "energy_above_hull_meV_per_atom": 40, "cohesive_energy_eV_per_atom": 5.39, "band_gap_eV": 1.72, "gap_is_direct": false, "least_direct_gap_eV": 1.74, "density_g_per_cm3": 5.21, "volume_Å3_per_atom": 11.89, "magnetic_order": "ferromagnetic", "kind_of_order_is_decided_in_this_method": false, "net_moment_μB_per_formula_unit": 4.0, "formation_energy_with_spin_orbit_eV_per_atom": -3.825, "band_gap_with_spin_orbit_eV": 1.38, "dimensions_of_bonding": 3, "is_polar": true, "nearest_neighbours_Å": {"Li–F": 1.88, "Sc–F": 2.09, "Np–F": 2.34}, "neighbours": {"Li1 and Li2": "4 F at 1.88 to 1.91 Å [LiF₄, with angles of 98 to 138°]", "Sc": "8 F (2 at 2.09, 2 at 2.11 and 4 at 2.20 Å) [ScF₈ triangular dodecahedron]", "Np": "8 F at 2.34 to 2.44 Å [NpF₈ triangular dodecahedron]", "F1, F2, F3 and F4": "1 Li at 1.88 to 1.91 Å, 1 Sc at 2.09 to 2.20 Å and 1 Np at 2.34 to 2.44 Å"}, "shortest_distances_of_other_pairs_Å": {"Li–Sc": 3.61, "Li–Np": 3.61, "Li–Li": 3.65, "Sc–Np": 3.72}, "lowest_mixture_of_other_formulas": [{"formula": "LiScF4", "space_group": "I4_1/a", "share_of_atoms": 0.5, "formation_energy_eV_per_atom": -3.904, "structure_is_from": "the Materials Project"}, {"formula": "NpF3", "space_group": "P6_3cm", "share_of_atoms": 0.333, "formation_energy_eV_per_atom": -4.219, "structure_is_by_analogy": true}, {"formula": "LiF", "space_group": "Fm-3m", "share_of_atoms": 0.167, "formation_energy_eV_per_atom": -3.171, "structure_is_from": "the Materials Project"}], "energy_above_that_mixture_meV_per_atom": 40}, "structure": {"cell": {"a": 7.223, "b": 10.779, "c": 5.108, "beta": 134.15}, "sites": [["Li", "2a", 0, 0, 0], ["Li", "2b", 0, 0.2415, 0.5], ["Sc", "2a", 0, 0.4948, 0], ["Np", "2b", 0, 0.7468, 0.5], ["F", "4c", 0.1395, 0.332, 0.3563], ["F", "4c", 0.1845, 0.9245, 0.9028], ["F", "4c", 0.2127, 0.5641, 0.5261], ["F", "4c", 0.2183, 0.6563, 0.0715]], "relaxed_in": "r²SCAN", "before_relaxation": {"source": "a calculated one from the Alexandria database", "space_group": "C2", "cell": {"a": 7.35, "b": 10.853, "c": 5.2, "beta": 134.46}, "sites": [["Li", "2a", 0, 0, 0], ["Li", "2b", 0, 0.2442, 0.5], ["Sc", "2a", 0, 0.4966, 0], ["Np", "2b", 0, 0.7478, 0.5], ["F", "4c", 0.147, 0.3342, 0.3624], ["F", "4c", 0.1877, 0.9243, 0.9046], ["F", "4c", 0.2138, 0.5683, 0.5243], ["F", "4c", 0.2166, 0.6578, 0.0649]]}}, "notes_on_the_results": {"notes": ["The lowest orders that were compared lie within 1 meV per magnetic atom of each other, so in this method the crystal would order only below about 10 K, if at all, unless other pairs of spins couple more strongly.", "Through its 4 F, each Li shares corners with 4 Sc and 4 Np. Through its 8 F, Sc shares edges with 4 Np, and corners with 8 Li. Through its 8 F, Np shares edges with 4 Sc, and corners with 8 Li.", "The magnetic order is undecided, since the lowest states are too close to rank with confidence.", "The band gap is indirect, from the zone-boundary point k = (0, 1, 0) to the zone-boundary point k = (1, 0, −0.5). Both edges of the gap belong to the majority spin. The least direct gap within one spin lies at the zone-boundary point k = (1, 0, −0.5). r²SCAN puts the filled 5f levels of neptunium too high and the empty ones too low, so the real gap may be much wider than r²SCAN's, as it was by 1.5 to 2 eV in our tests of three dioxides. Here k is in the reciprocal axes of the conventional cell.", "A run with spin–orbit coupling can settle in several states, so it was started both afresh and from the saved density of a run without the coupling. The start from the density gives the values with the coupling, since it ended 190 meV per Np atom below the fresh start, which had a gap of 1.27 eV. These starts can't rule out a still lower state. Each run that read the density was on the DFT code, and its time includes a repeat of the run that saved it."]}, "run_times": {"relaxation_and_ground_state": ["The learned potential PET-OMat, first guess at the structure, which DFT may not use (12 atoms): 11 s on 4 vCPUs (AMD EPYC).", "r²SCAN single point, 7 runs (12 atoms, spin-polarised): from 74 s (75 k-points, light settings) to 2.0 min (96 k-points, light settings) on 4 vCPUs (Intel Xeon), summing to 11 min.", "r²SCAN single point, 5 runs (24 atoms, spin-polarised, light settings): from 21 s (45 k-points) to 81 s (48 k-points) on 16 vCPUs, summing to 3.7 min.", "r²SCAN relaxation, 3 runs (spin-polarised): from 81 s (12 atoms, 256 k-points, 2 steps) to 3.6 min (12 atoms, 75 k-points, 16 steps) on 16 vCPUs (Intel Xeon), summing to 7.2 min.", "r²SCAN single point with band energies, 2 runs (12 atoms, 256 k-points, spin-polarised): 1.7 min (bands at 124 k-points) and 1.9 min (bands at 18 k-points) on 16 vCPUs (Intel Xeon).", "r²SCAN single point with band energies (12 atoms, 45 k-points, bands at 16 k-points, spin-polarised): 93 s on 4 vCPUs (Intel Xeon).", "r²SCAN+SOC single point with band energies, 2 runs (12 atoms, 45 k-points): 28 s (bands at 16 k-points) and 4.5 min (with a search for the band edges over many further k-points) on 16 vCPUs.", "r²SCAN+SOC single point with band energies, 2 runs (12 atoms, 45 k-points): 2.5 min (bands at 16 k-points) and 11 min (with a search for the band edges over many further k-points) on 4 vCPUs (Intel Xeon).", "Together these used 6.9 vCPU-hours."]}}